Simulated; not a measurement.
{"series": "Sb on Zr's site in different crystals", "what_changes": "the host, in order of its band gap", "about": "These values are gathered from the members' own records, and the series may have further members that aren't given here. A pair of members is compared in the methods that have both. The methods disagree on it if two put it in opposite orders, each by more than any stated margin, and it's otherwise too close to tell if one is within that margin. Signs are counted likewise. A percentage is null where the mean size is within the margin. Agreement between methods doesn't show that they're right.", "quantities": [{"quantity": "the donor level, at which it stops being positive, in eV below the conduction-band bottom", "methods_and_checks": ["Each member is one guest atom in a supercell at one k-point, corrected for the cell's size, and usually by a larger cell in r²SCAN, which in narrow gaps has four. With VASP its structures were searched for in PBEsol and relaxed in r²SCAN, with rVV10 where that is named. The hybrids HSE06 and DD-RSH-CAM, in our DFT code, start mainly from those and from each other's, and r²SCAN's levels are set against HSE06's band edges, so the three aren't independent. Spin–orbit coupling is left out. Where an element has several sites, members may be on different ones. A value that isn't settled is left out, and the members' own records have further doubts. On 104 measured levels r²SCAN was 14% of the gap off on average, which passed our mark. It missed on 3d metals on a site and in Ge. On 105 measured levels HSE06 was 13% of the gap off on average, which passed our mark. It missed on 3d metals on a site, on interstitials and in Ge. On 98 measured levels DD-RSH-CAM was 16% of the gap off on average, which passed our mark. It missed on 3d metals on a site, on interstitials, in Ge, on single acceptors, on interstitial hydrogen and on 3d metals. The tests of the method as it's run here weren't blind: the calculation, and our rules for which values count, were refined after results on those cases had been seen, though nothing was fitted to them. In earlier blind tests against measurement, all three passed our mark on hydrogen and missed it on single donors, and r²SCAN passed it on 3d metals and missed it on single acceptors. A level in the gap is never negative, so the tally of signs says nothing here."], "members": [{"member": "Pb2ZrTiO6 (R3m)", "note": "It is (+1/−1) in each method.", "r²SCAN": 0.99, "HSE06": 1.15, "DD-RSH-CAM": 1.42}, {"member": "ZrO2 (P2_1/c)", "note": "It is (+1/−1) in each method.", "r²SCAN": 2.04, "HSE06": 2.12, "DD-RSH-CAM": 2.45}, {"member": "HfZrO4 (Cmmm)", "note": "It is (+1/−1) in each method.", "r²SCAN": 1.88, "HSE06": 1.84, "DD-RSH-CAM": 2.16}, {"member": "HfZrO4 (P-1)", "note": "It is (+1/−1) in each method.", "r²SCAN": 2.26, "HSE06": 2.26, "DD-RSH-CAM": 2.6}, {"member": "ZrO2 (Pca2_1)", "note": "It is (+1/−1) in each method.", "r²SCAN": 2.29, "HSE06": 2.3, "DD-RSH-CAM": 2.54}, {"member": "HfZrO4 (P2_1)", "note": "It is (+1/−1) in each method.", "r²SCAN": 2.55, "HSE06": 2.48, "DD-RSH-CAM": 2.74}, {"member": "ZrO2 (P4_2/nmc)", "note": "It is (+1/−1) in each method.", "r²SCAN": 2.13, "HSE06": 2.12, "DD-RSH-CAM": 2.37}, {"member": "ZrSiO4 (I4_1/amd)", "note": "It is (+1/−1) in each method.", "r²SCAN": 3.25, "HSE06": 3.39, "DD-RSH-CAM": 3.96}], "agreement": {"margin": 0.05, "all methods": {"on_each_member's_sign": {"agree": 8, "disagree": 0}, "on_each_pair's_order": {"agree": 26, "disagree": 1, "too_close_to_tell": 1}}, "HSE06 against r²SCAN": {"on_each_member's_sign": {"agree": 8, "disagree": 0}, "on_each_pair's_order": {"agree": 26, "disagree": 0, "too_close_to_tell": 2}, "mean_difference": 0.0338, "mean_absolute_difference_as_percent_of_the_mean_size": 2.9, "mean_absolute_difference_in_changes_between_members_as_percent_of_their_mean_size": 13.9}, "DD-RSH-CAM against r²SCAN": {"on_each_member's_sign": {"agree": 8, "disagree": 0}, "on_each_pair's_order": {"agree": 26, "disagree": 1, "too_close_to_tell": 1}, "mean_difference": 0.356, "mean_absolute_difference_as_percent_of_the_mean_size": 16.4, "mean_absolute_difference_in_changes_between_members_as_percent_of_their_mean_size": 25.6}}}, {"quantity": "the acceptor level, at which it turns negative, in eV above the valence-band top", "methods_and_checks": ["Each member is one guest atom in a supercell at one k-point, corrected for the cell's size, and usually by a larger cell in r²SCAN, which in narrow gaps has four. With VASP its structures were searched for in PBEsol and relaxed in r²SCAN, with rVV10 where that is named. The hybrids HSE06 and DD-RSH-CAM, in our DFT code, start mainly from those and from each other's, and r²SCAN's levels are set against HSE06's band edges, so the three aren't independent. Spin–orbit coupling is left out. Where an element has several sites, members may be on different ones. A value that isn't settled is left out, and the members' own records have further doubts. On 104 measured levels r²SCAN was 14% of the gap off on average, which passed our mark. It missed on 3d metals on a site and in Ge. On 105 measured levels HSE06 was 13% of the gap off on average, which passed our mark. It missed on 3d metals on a site, on interstitials and in Ge. On 98 measured levels DD-RSH-CAM was 16% of the gap off on average, which passed our mark. It missed on 3d metals on a site, on interstitials, in Ge, on single acceptors, on interstitial hydrogen and on 3d metals. The tests of the method as it's run here weren't blind: the calculation, and our rules for which values count, were refined after results on those cases had been seen, though nothing was fitted to them. In earlier blind tests against measurement, all three passed our mark on hydrogen and missed it on single donors, and r²SCAN passed it on 3d metals and missed it on single acceptors. A level in the gap is never negative, so the tally of signs says nothing here."], "members": [{"member": "Pb2ZrTiO6 (R3m)", "note": "It is (+1/−1) in each method.", "r²SCAN": 2.89, "HSE06": 2.77, "DD-RSH-CAM": 3.0}, {"member": "ZrO2 (P2_1/c)", "note": "It is (+1/−1) in each method.", "r²SCAN": 3.17, "HSE06": 3.17, "DD-RSH-CAM": 3.88}, {"member": "HfZrO4 (Cmmm)", "note": "It is (+1/−1) in each method.", "r²SCAN": 3.42, "HSE06": 3.52, "DD-RSH-CAM": 4.36}, {"member": "HfZrO4 (P-1)", "note": "It is (+1/−1) in each method.", "r²SCAN": 3.12, "HSE06": 3.19, "DD-RSH-CAM": 3.93}, {"member": "ZrO2 (Pca2_1)", "note": "It is (+1/−1) in each method.", "r²SCAN": 3.21, "HSE06": 3.23, "DD-RSH-CAM": 3.94}, {"member": "HfZrO4 (P2_1)", "note": "It is (+1/−1) in each method.", "r²SCAN": 3.16, "HSE06": 3.25, "DD-RSH-CAM": 3.98}, {"member": "ZrO2 (P4_2/nmc)", "note": "It is (+1/−1) in each method.", "r²SCAN": 3.58, "HSE06": 3.59, "DD-RSH-CAM": 4.27}, {"member": "ZrSiO4 (I4_1/amd)", "note": "It is (+1/−1) in each method.", "r²SCAN": 3.19, "HSE06": 3.07, "DD-RSH-CAM": 4.04}], "agreement": {"margin": 0.05, "all methods": {"on_each_member's_sign": {"agree": 8, "disagree": 0}, "on_each_pair's_order": {"agree": 17, "disagree": 5, "too_close_to_tell": 6}}, "HSE06 against r²SCAN": {"on_each_member's_sign": {"agree": 8, "disagree": 0}, "on_each_pair's_order": {"agree": 18, "disagree": 1, "too_close_to_tell": 9}, "mean_difference": 0.00625, "mean_absolute_difference_as_percent_of_the_mean_size": 2.1, "mean_absolute_difference_in_changes_between_members_as_percent_of_their_mean_size": 43.2}, "DD-RSH-CAM against r²SCAN": {"on_each_member's_sign": {"agree": 8, "disagree": 0}, "on_each_pair's_order": {"agree": 18, "disagree": 1, "too_close_to_tell": 9}, "mean_difference": 0.708, "mean_absolute_difference_as_percent_of_the_mean_size": 22.0, "mean_absolute_difference_in_changes_between_members_as_percent_of_their_mean_size": 108.0}}}, {"quantity": "formation energy from the elements at 0 K, with the Fermi level in mid-gap, in eV", "methods_and_checks": ["The guest comes from its element at 0 K, and any atom that it replaces returns to its own, so no compound limits their chemical potentials. The Fermi level is in the middle of HSE06's gap, and each method has its own lowest charge there. The elements have r²SCAN's structures and magnetic orders in each method, but for weak moments and moves worth under 0.05 eV, and any change that r²SCAN found in a larger supercell is added in each. Unless it's noted otherwise, the r²SCAN and rev-vdW-DF2 values are VASP's, shifted by our DFT code's difference from it on single points in r²SCAN. The HSE06 value comes from the same code and supercells as its levels, with no dispersion forces. The rev-vdW-DF2 value comes from single points in VASP on r²SCAN's structures and spins, at each charge within 0.5 eV of the lowest in r²SCAN. HSE06's and rev-vdW-DF2's formation energies haven't been checked against measurements."], "members": [{"member": "Pb2ZrTiO6 (R3m)", "note": "HSE06's value rests on elemental Zr, and a hybrid is poorly suited to a metal with partly filled d bands.", "r²SCAN": 6.35, "HSE06": 6.48, "rev-vdW-DF2": 6.35}, {"member": "ZrO2 (P2_1/c)", "note": "HSE06's value rests on elemental Zr, and a hybrid is poorly suited to a metal with partly filled d bands.", "r²SCAN": 7.27, "HSE06": 7.28, "rev-vdW-DF2": 7.19}, {"member": "HfZrO4 (Cmmm)", "note": "HSE06's value rests on elemental Zr, and a hybrid is poorly suited to a metal with partly filled d bands.", "r²SCAN": 6.53, "HSE06": 6.59, "rev-vdW-DF2": 6.49}, {"member": "HfZrO4 (P-1)", "note": "HSE06's value rests on elemental Zr, and a hybrid is poorly suited to a metal with partly filled d bands.", "r²SCAN": 7.38, "HSE06": 7.41, "rev-vdW-DF2": 7.25}, {"member": "ZrO2 (Pca2_1)", "note": "HSE06's value rests on elemental Zr, and a hybrid is poorly suited to a metal with partly filled d bands.", "r²SCAN": 7.3, "HSE06": 7.25, "rev-vdW-DF2": 7.25}, {"member": "HfZrO4 (P2_1)", "note": "HSE06's value rests on elemental Zr, and a hybrid is poorly suited to a metal with partly filled d bands.", "r²SCAN": 7.46, "HSE06": 7.43, "rev-vdW-DF2": 7.33}, {"member": "ZrO2 (P4_2/nmc)", "note": "HSE06's value rests on elemental Zr, and a hybrid is poorly suited to a metal with partly filled d bands.", "r²SCAN": 7.02, "HSE06": 7.01, "rev-vdW-DF2": 6.98}, {"member": "ZrSiO4 (I4_1/amd)", "note": "HSE06's value rests on elemental Zr, and a hybrid is poorly suited to a metal with partly filled d bands.", "r²SCAN": 8.88, "HSE06": 8.74, "rev-vdW-DF2": 8.16}], "agreement": {"margin": 0.1, "all methods": {"on_each_member's_sign": {"agree": 8, "disagree": 0}, "on_each_pair's_order": {"agree": 23, "disagree": 0, "too_close_to_tell": 5}}, "HSE06 against r²SCAN": {"on_each_member's_sign": {"agree": 8, "disagree": 0}, "on_each_pair's_order": {"agree": 25, "disagree": 0, "too_close_to_tell": 3}, "mean_difference": 0.0, "mean_absolute_difference_as_percent_of_the_mean_size": 0.8, "mean_absolute_difference_in_changes_between_members_as_percent_of_their_mean_size": 11.2}, "rev-vdW-DF2 against r²SCAN": {"on_each_member's_sign": {"agree": 8, "disagree": 0}, "on_each_pair's_order": {"agree": 23, "disagree": 0, "too_close_to_tell": 5}, "mean_difference": -0.149, "mean_absolute_difference_as_percent_of_the_mean_size": 2.0, "mean_absolute_difference_in_changes_between_members_as_percent_of_their_mean_size": 24.7}}}]}